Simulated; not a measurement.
{"formula": "Y3AgO6", "space_group": "P-1", "property": "Seebeck coefficient against doping and temperature", "of": {"carriers": "holes"}, "method": {"name": "Boltzmann equation at a constant relaxation time, on r²SCAN's bands with spin–orbit coupling", "program": "The DFT code and BoltzTraP2 26.3.1", "known_error": "In our only tests with gaps over 1 eV in r²SCAN, on three oxides and TiCoSb, whose gaps reach 2.2 eV, it fell short of all 14 measured coefficients, typically by a third."}, "notes": ["BoltzTraP2 interpolated the bands from 486 k-points that symmetry leaves distinct, and misses further points near the edges by about 1 meV.", "Each mass is that of one parabolic band with as many holes and the same conductivity or Seebeck coefficient. Those are of the holes alone, and count the undoped crystal's own among them.", "While one sign of carrier conducts, the coefficient depends on how the relaxation time changes with energy, and not on its length. The second set of values has scattering in proportion to the density of states, which in doped crystals missed measurements by more, nearly always falling short, and sometimes had the wrong sign.", "Doping only moves the Fermi level in the static crystal's bands, which is crude at 10²¹ per cm³. Phonon drag and polarons are left out, and whether the crystal can be so doped or so heated isn't calculated.", "The remaining notes are on the crystal's structure and ground state.", "In our tests on oxides and fluorides of Cu or Ag that is beyond divalent, the gap in r²SCAN was typically 45 to 65% narrower than HSE06's, which may itself be too wide."], "caution": "Some of these results are doubtful; see the notes after them.", "structure": {"cell": {"a": 3.565, "b": 5.534, "c": 7.016, "alpha": 90.11, "beta": 102.85, "gamma": 91.29}, "sites": [["Ag", "1a", 0, 0, 0], ["Y", "1b", 0, 0, 0.5], ["Y", "2i", 0.3862, 0.4685, 0.2351], ["O", "2i", 0.1296, 0.8002, 0.7879], ["O", "2i", 0.1662, 0.3134, 0.8935], ["O", "2i", 0.4773, 0.7436, 0.4714]], "relaxed_in": "r²SCAN", "starting_structure": "a guess, made by putting other elements into another crystal's structure, and relaxing or resizing it with learned potentials"}, "values": {"net_doping_per_cm3": [1e+18, 1e+19, 1e+20, 1e+21], "seebeck_coefficient_microvolt_per_K": {"300 K": [716, 517, 318, 122], "600 K": [775, 577, 378, 182], "900 K": [787, 616, 418, 222]}, "seebeck_coefficient_with_scattering_by_density_of_states_microvolt_per_K": {"300 K": [701, 502, 303, 94], "600 K": [742, 543, 344, 142], "900 K": [699, 577, 379, 180]}, "seebeck_coefficient_by_axis_microvolt_per_K": {"best conducting": {"300 K": [710, 512, 313, 113], "600 K": [761, 562, 364, 165], "900 K": [771, 597, 399, 200]}, "second": {"300 K": [751, 553, 356, 173], "600 K": [828, 630, 432, 234], "900 K": [825, 663, 465, 267]}, "third": {"300 K": [792, 594, 399, 230], "600 K": [882, 684, 485, 283], "900 K": [864, 710, 511, 311]}}, "conductivity_over_relaxation_time_1e18_per_ohm_m_s": {"300 K": [0.014, 0.14, 1.4, 13], "600 K": [0.011, 0.11, 1.1, 10], "900 K": [0.0083, 0.081, 0.8, 7.4]}, "conductivity_over_relaxation_time_by_axis_1e18_per_ohm_m_s": {"best conducting": {"300 K": [0.039, 0.39, 3.9, 35], "600 K": [0.028, 0.28, 2.7, 24], "900 K": [0.019, 0.19, 1.8, 17]}, "second": {"300 K": [0.0033, 0.033, 0.33, 3.6], "600 K": [0.0037, 0.037, 0.37, 3.8], "900 K": [0.0035, 0.034, 0.34, 3.4]}, "third": {"300 K": [0.0011, 0.011, 0.11, 1.4], "600 K": [0.0019, 0.019, 0.19, 2.1], "900 K": [0.0023, 0.022, 0.22, 2.3]}}, "undoped_seebeck_coefficient_microvolt_per_K": {"900 K": -16}, "undoped_seebeck_coefficient_with_scattering_by_density_of_states_microvolt_per_K": {"900 K": -454}, "undoped_seebeck_coefficient_by_axis_microvolt_per_K": {"best conducting": {"900 K": 25}, "second": {"900 K": -170}, "third": {"900 K": -46}}, "undoped_conductivity_over_relaxation_time_1e18_per_ohm_m_s": {"900 K": 0.0019}, "undoped_conductivity_over_relaxation_time_by_axis_1e18_per_ohm_m_s": {"best conducting": {"900 K": 0.0042}, "second": {"900 K": 0.001}, "third": {"900 K": 0.00063}}, "undoped_carriers_of_each_sign_per_cm3": {"900 K": 1.1e+17}, "fermi_level_below_the_valence_band_top_eV": {"300 K": [-0.16, -0.1, -0.04, 0.04], "600 K": [-0.37, -0.25, -0.13, 0.0], "900 K": [-0.6, -0.43, -0.25, -0.06]}, "conductivity_mass_in_electron_masses": {"300 K": [2.0, 2.0, 2.0, 2.1], "600 K": [2.5, 2.5, 2.6, 2.8], "900 K": [3.5, 3.5, 3.5, 3.8]}, "seebeck_mass_in_electron_masses": {"300 K": [5.6, 5.6, 5.5, 4.6], "600 K": [4.4, 4.4, 4.4, 4.1], "900 K": [4.0, 4.0, 4.0, 3.9]}, "highest_power_factor_over_relaxation_time_1e10_W_per_m_K2_s": {"300 K": 22, "600 K": 33, "900 K": 36}, "doping_at_that_power_factor_per_cm3": {"300 K": 5e+20, "600 K": 1e+21, "900 K": 1e+21}, "seebeck_coefficient_at_that_power_factor_microvolt_per_K": {"300 K": 176, "600 K": 185, "900 K": 222}, "gap_of_these_bands_eV": 1.44}, "ground_state": {"method": "r²SCAN", "program": "dft", "energy_above_hull_meV_per_atom": 0, "magnetic_order": "none"}, "notes_on_the_results": {"notes": ["The undoped crystal's own electrons and holes change the coefficient by 10 μV/K or more up to 10¹⁸ per cm³ at 900 K, and the second set's often at heavier doping and lower temperature too. Those values hang on the gap, and on giving electrons and holes the same relaxation time. r²SCAN usually makes a gap too narrow. HSE06 gives these bands a gap of 2.47 eV.", "The bands have a gap of 1.44 eV, against a gap of 1.43 eV without spin–orbit coupling.", "Within 0.3 eV of their top, the valence bands have maxima at Γ (one valley), at a point near k = (0.1, 0.49, 0.27) (2 valleys, 0.08 eV lower), at the zone-boundary point k = (−0.5, 0.5, 0.5) (one valley, 0.11 eV lower), at a point near k = (0.17, 0.14, 0.15) (2 valleys, 0.23 eV lower) and further off at other points. Here k is in the reciprocal axes of the conventional cell. Valleys with a barrier of under 15 meV between them count as one.", "The undoped values hang on the gap, and the coefficient above all on the assumption that electrons and holes have the same relaxation time. At 300 and 600 K the gap is too wide for the sums to give them.", "The values without an axis are for grains of all orientations side by side. In so low a symmetry the axes are the conductivity's principal ones, which are found anew at each doping and temperature. It can conduct under 5% as well along the third as it does at best, so the coefficient there is of little use, and a few carriers of the other sign can set it.", "The highest power factor is sought among the dopings of 10¹⁷ to 10²¹ per cm³ that give the coefficient the carriers' own sign, and leave the Fermi level within 0.5 eV of the gap. At 900 K it is still rising at one of those limits."]}, "run_times": {"this_property": ["r²SCAN+SOC single point with band energies, 3 runs (10 atoms, 72 k-points): from 10 s (bands at 49 k-points) to 31 s (bands at 311 k-points) on 16 vCPUs (AMD EPYC), summing to 57 s.", "BoltzTraP2, band interpolation and Boltzmann transport (10 atoms, 9 bands, 486 irreducible k-points): 10 s on 4 vCPUs (Intel Xeon).", "BoltzTraP2, band interpolation and search for valleys (10 atoms, 9 bands, 486 irreducible k-points): 6 s on 4 vCPUs (Intel Xeon).", "Together these used 16 vCPU-minutes."]}}